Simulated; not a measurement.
{"series": "β-Hydride elimination from OMe in B(OMe)Z2, in the gas", "what_changes": "the ligand Z, which stays", "about": "These values are gathered from the members' own records, and the series may have further members that aren't given here. A pair of members is compared in the methods that have both. The methods disagree on it if two put it in opposite orders, each by more than any stated margin, and it's otherwise too close to tell if one is within that margin. Signs are counted likewise. A percentage is null where the mean size is within the margin. Agreement between methods doesn't show that they're right.", "quantities": [{"quantity": "the reaction's enthalpy at 298 K, in kJ/mol", "methods_and_checks": ["Single points, in Gaussian bases, on PBE0-D3(BJ) structures, with shared vibrational and spin–orbit terms. CCSD(T) is in a triple-zeta basis, with MP2's correction to quadruple zeta. A member may never have been made. The check that follows covers only the members that are marked as within it. On 16 measured enthalpies of reductive elimination (of H2, CH4, SiH4 or a halogen, mostly from groups 13 and 14), ωB97M-V is off by a mean of 11 kJ/mol (3.7%), and passes the marks that were set beforehand."], "members": [{"member": "BH2(OMe) (Z = H)", "ωB97M-V": 241.4, "PBE0-D3(BJ)": 252.4, "r²SCAN-D4": 249.2, "ωB97M(2)": 239.9, "CCSD(T)": 236.9}, {"member": "BMe2(OMe) (Z = Me)", "ωB97M-V": 231.8, "PBE0-D3(BJ)": 239.4, "r²SCAN-D4": 237.2, "ωB97M(2)": 230.8, "CCSD(T)": 229.9}, {"member": "BCl2(OMe) (Z = Cl)", "ωB97M-V": 224.5, "PBE0-D3(BJ)": 231.7, "r²SCAN-D4": 230.5, "ωB97M(2)": 222.1, "CCSD(T)": 219.5}, {"member": "B(OMe)3 (Z = OMe, methoxo)", "ωB97M-V": 209.6, "PBE0-D3(BJ)": 216.1, "r²SCAN-D4": 215.6, "ωB97M(2)": 206.2, "CCSD(T)": 206.6}], "agreement": {"margin": 4.0, "all methods": {"on_each_member's_sign": {"agree": 4, "disagree": 0}, "on_each_pair's_order": {"agree": 6, "disagree": 0}}, "PBE0-D3(BJ) against ωB97M-V": {"on_each_member's_sign": {"agree": 4, "disagree": 0}, "on_each_pair's_order": {"agree": 6, "disagree": 0}, "mean_difference": 8.07, "mean_absolute_difference_as_percent_of_the_mean_size": 3.6, "mean_absolute_difference_in_changes_between_members_as_percent_of_their_mean_size": 13.5}, "r²SCAN-D4 against ωB97M-V": {"on_each_member's_sign": {"agree": 4, "disagree": 0}, "on_each_pair's_order": {"agree": 6, "disagree": 0}, "mean_difference": 6.3, "mean_absolute_difference_as_percent_of_the_mean_size": 2.8, "mean_absolute_difference_in_changes_between_members_as_percent_of_their_mean_size": 7.0}, "ωB97M(2) against ωB97M-V": {"on_each_member's_sign": {"agree": 4, "disagree": 0}, "on_each_pair's_order": {"agree": 6, "disagree": 0}, "mean_difference": -2.08, "mean_absolute_difference_as_percent_of_the_mean_size": 0.9, "mean_absolute_difference_in_changes_between_members_as_percent_of_their_mean_size": 7.9}, "CCSD(T) against ωB97M-V": {"on_each_member's_sign": {"agree": 4, "disagree": 0}, "on_each_pair's_order": {"agree": 6, "disagree": 0}, "mean_difference": -3.6, "mean_absolute_difference_as_percent_of_the_mean_size": 1.6, "mean_absolute_difference_in_changes_between_members_as_percent_of_their_mean_size": 10.5}}}, {"quantity": "the saddle point's enthalpy over the separate reactants at 298 K, in kJ/mol", "methods_and_checks": ["Single points, in Gaussian bases, on PBE0-D3(BJ) structures, with shared vibrational and spin–orbit terms. CCSD(T) is in a triple-zeta basis, with MP2's correction to quadruple zeta. A member may never have been made. The check that follows covers only the members that are marked as within it. A check on 9 measured activation energies (of β-hydride elimination from alkyls of B, Al and Ga, and of the decay of SiH4, Si2H6 and GeH4) missed its marks, as only 5 gave a saddle in PBE0. With ωB97M-V added for such saddles, 9 of the same cases give one, and ωB97M-V is off by a mean of 10 kJ/mol (6.3%), and most on Si2H6, whose saddle lies under its products. Its changes between like molecules are 83% off, and too few are clear for a verdict."], "members": [{"member": "BH2(OMe) (Z = H)", "note": "PBE0-D3(BJ) gave no saddle here that could be followed down to both sides, so for this barrier the structures and vibrations of the saddle and the reactants are ωB97M-V's. In enthalpy the saddle lies below the separate products, so parting those takes more than this barrier.", "ωB97M-V": 235.2, "PBE0-D3(BJ)": 236.1, "r²SCAN-D4": 229.7, "ωB97M(2)": 237.1, "CCSD(T)": 238.6}, {"member": "BMe2(OMe) (Z = Me)", "ωB97M-V": 248.0, "PBE0-D3(BJ)": 248.1, "r²SCAN-D4": 241.7, "ωB97M(2)": 248.7, "CCSD(T)": 249.0}, {"member": "BCl2(OMe) (Z = Cl)", "ωB97M-V": 277.7, "PBE0-D3(BJ)": 274.7, "r²SCAN-D4": 271.5, "ωB97M(2)": 280.1, "CCSD(T)": 281.9}, {"member": "B(OMe)3 (Z = OMe, methoxo)", "ωB97M-V": 310.0, "PBE0-D3(BJ)": 302.6, "r²SCAN-D4": 295.4, "ωB97M(2)": 314.2, "CCSD(T)": 316.3}], "agreement": {"margin": 4.0, "all methods": {"on_each_member's_sign": {"agree": 4, "disagree": 0}, "on_each_pair's_order": {"agree": 6, "disagree": 0}}, "PBE0-D3(BJ) against ωB97M-V": {"on_each_member's_sign": {"agree": 4, "disagree": 0}, "on_each_pair's_order": {"agree": 6, "disagree": 0}, "mean_difference": -2.35, "mean_absolute_difference_as_percent_of_the_mean_size": 1.1, "mean_absolute_difference_in_changes_between_members_as_percent_of_their_mean_size": 11.0}, "r²SCAN-D4 against ωB97M-V": {"on_each_member's_sign": {"agree": 4, "disagree": 0}, "on_each_pair's_order": {"agree": 6, "disagree": 0}, "mean_difference": -8.15, "mean_absolute_difference_as_percent_of_the_mean_size": 3.0, "mean_absolute_difference_in_changes_between_members_as_percent_of_their_mean_size": 10.8}, "ωB97M(2) against ωB97M-V": {"on_each_member's_sign": {"agree": 4, "disagree": 0}, "on_each_pair's_order": {"agree": 6, "disagree": 0}, "mean_difference": 2.3, "mean_absolute_difference_as_percent_of_the_mean_size": 0.9, "mean_absolute_difference_in_changes_between_members_as_percent_of_their_mean_size": 4.3}, "CCSD(T) against ωB97M-V": {"on_each_member's_sign": {"agree": 4, "disagree": 0}, "on_each_pair's_order": {"agree": 6, "disagree": 0}, "mean_difference": 3.73, "mean_absolute_difference_as_percent_of_the_mean_size": 1.4, "mean_absolute_difference_in_changes_between_members_as_percent_of_their_mean_size": 6.6}}}]}